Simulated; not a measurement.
{"material": "TaRh₃ on InAs(110)", "family": "metallic compounds on III–V and II–VI semiconductors", "design": {"semiconductor": "InAs", "face": "(110)", "contact": "TaRh3"}, "name": "TaRh₃ on InAs(110)", "semiconductor": "InAs", "semiconductor_face": "(110)", "contact": "TaRh3", "contact_structure": "relaxed from COD 1537859", "contact_space_group": "Pm-3m", "spin": "none, so any magnetic order is left out", "terminating_element": null, "segregated_element": null, "method": "Periodic cells of alternating semiconductor and contact, each with two interfaces and its own orientation of the contact, which takes the strain. The learned potential PET-MAD chose each cell's endings and arrangement. Our DFT code then relaxed all but the semiconductor's middle in r²SCAN (PAW, 480 eV). A barrier joins r²SCAN's Fermi level to the bulk's HSE06 band edges through the electrostatic potential in that middle, with spin–orbit coupling in the valence edge. It and the interface energy are means of the cell's two interfaces. The interface energy is against the bulk semiconductor and the strained contact, whose strain energy is the learned potential's, at the chemical potentials given, which are in the middle of any range that is left free, and against the pure element for any added atoms. That with no reservoir has each cell at the potentials that favour it least, of those that the two crystals allow. A relaxation has settled once its forces are under 0.12 eV/Å and the next step promises under 0.03 eV, or once they are under 0.35 eV/Å and two steps have gained under 0.03 eV.", "check_against_measurements": {"summary": "This method failed its comparison with measurements on such contacts. Against 47 published barriers of cleanly laid contacts on III–V crystals, nearly all pure metals and two on an antimony-covered face, it was 0.30 eV off (root mean square), and 0.19 eV too low on average. The difference between two contacts on one crystal was 0.22 eV off, which is worse than the 0.17 eV of predicting none, though the difference between two semiconductors under one metal did beat that. These compounds, the ordered alloys and interface energies are unchecked. So these values are this method's, and aren't known to be a real contact's.", "properties": {}}, "notes": ["with one cell, the barrier is that of the arrangement found, and another search could give a different one", "arsenic's chemical potential is against its layers as r²SCAN relaxed them, which lie much further apart than in grey arsenic", "every interface is clean and at 0 K; the search lets the outer 3 to 4 Å of each crystal mix, which for a reactive metal can take up most or all of the contact, as that may be only 11 Å thick", "the search is short and can miss the lowest arrangement, and the barriers have no image lowering or band bending", "the k-mesh is shifted to leave out the zone's centre, so states at a band's very edge aren't sampled; a negative barrier means that the Fermi level lies in the band, and its size is rough", "VASP supplied the band edges' small steps from the k-mesh to the true extrema, and the spin–orbit shift"], "caution": "Some of these results are doubtful; see the notes after them.", "electron_barrier_eV": -0.26, "hole_barrier_eV": 0.51, "hse06_band_gap_eV": 0.25, "interface_energy_J_per_m2": 1.06, "interface_energy_with_no_reservoir_J_per_m2": 1.44, "values_are": "means over the cells", "cells_without_a_result": 0, "barrier_standard_error_eV": 0.14, "barrier_standard_error_is": "from the 0.14 eV by which such a contact's cells usually scatter", "chemical_potentials_against_the_elements_eV": {"In": -0.39, "As": -0.39, "Ta": -1.3, "Rh": -0.43}, "cells": [{"contact_face": "(110)", "contact_strains_percent": [-3.2, -3.2], "area_angstrom2": 79.1, "formula": "As43In44Rh56Ta16", "electron_barrier_eV": -0.26, "hole_barrier_eV": 0.51, "interface_energy_J_per_m2": 1.06, "k_mesh": [4, 4, 1], "largest_force_eV_per_angstrom": 0.059, "relaxation_settled": true, "thickest_mixed_layer_angstrom": 1.2, "contact_atoms": 72, "contact_atoms_over_3.6_angstrom_from_the_semiconductors": 41, "structure_from_the_learned_potential": {"lattice_angstrom": [[4.319, 6.108, 0.0], [-8.638, 6.108, 0.0], [-2.615, -2.169, 43.081]], "species": ["Rh", "Rh", "Rh", "Rh", "Rh", "Rh", "Rh", "Rh", "Ta", "Ta", "Ta", "Rh", "Rh", "Rh", "Rh", "Ta", "Rh", "Rh", "Rh", "Rh", "Rh", "Rh", "Rh", "Rh", "As", "As", "In", "In", "In", "In", "As", "In", "In", "As", "In", "As", "In", "As", "As", "As", "In", "As", "In", "In", "As", "As", "In", "In", "In", "As", "In", "As", "In", "As", "In", "As", "In", "As", "In", "As", "In", "As", "In", "As", "In", "As", "In", "As", "In", "As", "In", "As", "In", "As", "In", "As", "In", "As", "In", "As", "In", "As", "In", "As", "In", "As", "In", "As", "In", "As", "As", "In", "In", "As", "As", "In", "In", "As", "As", "In", "As", "In", "As", "In", "As", "As", "Rh", "In", "In", "As", "As", "In", "Rh", "Rh", "Rh", "Rh", "Rh", "Rh", "Rh", "Rh", "Ta", "Ta", "Rh", "Rh", "Rh", "Ta", "Ta", "Rh", "Rh", "Rh", "Rh", "Rh", "Rh", "Rh", "Rh", "Rh", "Rh", "Rh", "Rh", "Ta", "Ta", "Ta", "Ta", "Rh", "Rh", "Rh", "Rh", "Rh", "Rh", "Rh", "Rh", "Rh", "Rh", "Rh", "Rh", "Ta", "Ta", "Ta", "Ta"], "cartesian_positions_angstrom": [[-1.953, 8.074, -18.988], [0.23, 6.547, -18.971], [-4.105, 5.019, -18.97], [-1.936, 3.486, -18.964], [2.372, 5.019, -18.929], [0.218, 1.973, -18.927], [-4.114, 9.605, -18.924], [-6.28, 6.546, -18.914], [-1.922, 5.789, -17.626], [0.21, 8.837, -17.578], [-4.116, 11.895, -17.537], [-4.139, 7.318, -17.585], [-1.939, 10.337, -17.584], [2.379, 7.322, -17.552], [0.236, 4.266, -17.542], [-6.257, 8.836, -17.463], [-4.095, 5.063, -16.22], [-1.993, 8.013, -16.22], [-1.928, 3.55, -16.142], [0.212, 6.563, -16.125], [-4.076, 9.598, -16.084], [0.248, 1.988, -16.07], [2.403, 5.056, -16.042], [-6.31, 6.413, -16.027], [-2.105, 5.879, -14.907], [-4.05, 11.768, -14.754], [0.05, 8.92, -14.634], [2.42, 7.418, -14.543], [-6.047, 8.616, -14.44], [0.196, 4.286, -14.439], [-5.308, 5.206, -14.065], [-2.823, 9.012, -13.808], [0.03, 5.813, -11.988], [-6.408, 7.86, -11.882], [-8.504, 6.253, -11.874], [2.113, 7.487, -11.878], [-4.344, 6.195, -11.747], [-2.096, 7.555, -11.741], [-4.252, 10.724, -9.78], [-4.316, 4.533, -9.717], [-2.159, 3.002, -9.73], [-0.051, 4.565, -9.671], [2.169, 3.174, -9.668], [-2.154, 9.139, -9.645], [-6.453, 7.653, -7.586], [2.159, 7.607, -7.567], [-8.611, 6.116, -7.561], [-4.322, 6.089, -7.552], [-0.013, 6.112, -7.527], [-2.171, 7.615, -7.523], [-2.16, 9.162, -5.399], [-4.319, 4.581, -5.399], [-6.478, 9.162, -5.399], [-4.319, 10.689, -5.399], [-2.16, 3.054, -5.399], [0.0, 4.581, -5.399], [-4.319, 6.108, -3.239], [-2.16, 7.635, -3.239], [-8.638, 6.108, -3.239], [-6.478, 7.635, -3.239], [0.0, 6.108, -3.239], [-2.16, 1.527, -3.239], [-2.16, 9.162, -1.08], [-4.319, 4.581, -1.08], [-6.478, 9.162, -1.08], [-4.319, 10.689, -1.08], [-2.16, 3.054, -1.08], [0.0, 4.581, -1.08], [-4.319, 6.108, 1.08], [-2.16, 7.635, 1.08], [-8.638, 6.108, 1.08], [-6.478, 7.635, 1.08], [0.0, 6.108, 1.08], [-2.16, 1.527, 1.08], [-2.16, 9.162, 3.239], [-4.319, 4.581, 3.239], [-6.478, 9.162, 3.239], [-4.319, 10.689, 3.239], [-2.16, 3.054, 3.239], [0.0, 4.581, 3.239], [-4.319, 6.108, 5.399], [-2.16, 7.635, 5.399], [-8.638, 6.108, 5.399], [-6.478, 7.635, 5.399], [0.0, 6.108, 5.399], [-2.16, 1.527, 5.399], [-2.2, 3.076, 7.511], [-4.276, 10.674, 7.524], [-6.458, 9.197, 7.53], [-0.025, 4.566, 7.55], [-4.344, 4.579, 7.57], [-2.15, 9.1, 7.618], [0.046, 0.127, 9.539], [2.089, 7.54, 9.587], [-6.379, 7.645, 9.678], [-0.082, 6.048, 9.729], [-4.285, 6.039, 9.767], [-2.182, 7.66, 9.902], [0.062, 4.294, 11.717], [-2.21, 2.923, 11.707], [-4.352, 11.058, 11.786], [-6.158, 9.125, 11.842], [-4.38, 4.436, 11.93], [-2.544, 9.112, 12.184], [-3.189, 5.838, 13.705], [-5.956, 6.252, 13.749], [-4.487, 8.137, 14.033], [-0.164, 0.291, 14.06], [-0.284, 5.303, 14.066], [-2.43, 2.137, 14.394], [2.198, 3.501, 14.685], [-2.175, 8.974, 15.249], [2.009, 5.858, 15.658], [-0.283, 2.779, 15.658], [-2.418, 4.376, 15.658], [-6.768, 7.37, 15.722], [-4.582, 5.843, 15.728], [-0.096, 7.447, 15.728], [-4.385, 10.412, 15.87], [-2.394, 6.704, 17.094], [-0.262, 5.126, 17.061], [-4.567, 8.134, 17.081], [1.913, 3.612, 17.155], [-4.584, 3.621, 17.149], [-0.224, 0.534, 17.189], [-2.37, 2.091, 17.176], [-6.689, 5.143, 17.254], [-2.393, 4.387, 18.509], [1.908, 5.889, 18.531], [-0.251, 7.426, 18.523], [-6.704, 7.447, 18.556], [-0.217, 2.856, 18.548], [-2.419, 8.948, 18.549], [-4.546, 5.916, 18.556], [-4.576, 10.468, 18.584], [-4.564, 8.192, 19.945], [-0.243, 5.138, 19.916], [-6.719, 5.146, 19.947], [-2.399, 2.091, 19.917], [-2.394, 6.673, 19.903], [1.917, 3.621, 19.981], [-4.565, 3.61, 19.894], [-0.252, 0.558, 19.916], [-2.402, 8.961, 21.326], [1.919, 5.913, 21.339], [-4.561, 5.903, 21.336], [-0.248, 2.847, 21.346], [-0.24, 7.431, 21.321], [-4.56, 10.491, 21.359], [-2.401, 4.378, 21.322], [-6.726, 7.427, 21.358], [-2.397, 6.67, 22.727], [1.914, 3.618, 22.756], [-4.558, 3.611, 22.706], [-0.244, 0.561, 22.771], [-0.235, 5.144, 22.76], [-4.568, 8.201, 22.762], [-2.399, 2.09, 22.774], [-6.73, 5.143, 22.78]]}, "structure_relaxed_in_r2scan": {"lattice_angstrom": [[4.319, 6.108, 0.0], [-8.638, 6.108, 0.0], [-2.608, -2.168, 43.074]], "species": ["Rh", "Rh", "Rh", "Rh", "Rh", "Rh", "Rh", "Rh", "Ta", "Ta", "Ta", "Rh", "Rh", "Rh", "Rh", "Ta", "Rh", "Rh", "Rh", "Rh", "Rh", "Rh", "Rh", "Rh", "As", "As", "In", "In", "In", "In", "As", "In", "In", "As", "In", "As", "In", "As", "As", "As", "In", "As", "In", "In", "As", "As", "In", "In", "In", "As", "In", "As", "In", "As", "In", "As", "In", "As", "In", "As", "In", "As", "In", "As", "In", "As", "In", "As", "In", "As", "In", "As", "In", "As", "In", "As", "In", "As", "In", "As", "In", "As", "In", "As", "In", "As", "In", "As", "In", "As", "As", "In", "In", "As", "As", "In", "In", "As", "As", "In", "As", "In", "As", "In", "As", "As", "Rh", "In", "In", "As", "As", "In", "Rh", "Rh", "Rh", "Rh", "Rh", "Rh", "Rh", "Rh", "Ta", "Ta", "Rh", "Rh", "Rh", "Ta", "Ta", "Rh", "Rh", "Rh", "Rh", "Rh", "Rh", "Rh", "Rh", "Rh", "Rh", "Rh", "Rh", "Ta", "Ta", "Ta", "Ta", "Rh", "Rh", "Rh", "Rh", "Rh", "Rh", "Rh", "Rh", "Rh", "Rh", "Rh", "Rh", "Ta", "Ta", "Ta", "Ta"], "cartesian_positions_angstrom": [[-1.954, 8.068, -18.995], [0.226, 6.545, -18.984], [-4.104, 5.018, -18.976], [-1.942, 3.48, -18.977], [2.373, 5.013, -18.942], [0.215, 1.966, -18.94], [-4.122, 9.601, -18.93], [-6.287, 6.546, -18.922], [-1.934, 5.78, -17.654], [0.202, 8.843, -17.593], [-4.114, 11.895, -17.553], [-4.15, 7.318, -17.586], [-1.942, 10.334, -17.611], [2.373, 7.317, -17.55], [0.236, 4.255, -17.564], [-6.253, 8.83, -17.5], [-4.095, 5.054, -16.239], [-1.985, 8.019, -16.252], [-1.915, 3.554, -16.16], [0.191, 6.548, -16.177], [-4.076, 9.61, -16.093], [0.244, 1.979, -16.105], [2.375, 5.041, -16.077], [-6.298, 6.402, -16.019], [-2.111, 5.874, -14.937], [-4.077, 11.783, -14.764], [0.043, 8.921, -14.666], [2.386, 7.414, -14.565], [-6.048, 8.617, -14.468], [0.175, 4.308, -14.416], [-5.304, 5.216, -14.034], [-2.789, 9.02, -13.824], [0.039, 5.778, -11.975], [-6.402, 7.891, -11.885], [-8.484, 6.256, -11.895], [2.132, 7.484, -11.883], [-4.351, 6.212, -11.739], [-2.089, 7.55, -11.746], [-4.244, 10.737, -9.77], [-4.315, 4.535, -9.712], [-2.155, 2.996, -9.752], [-0.053, 4.575, -9.63], [2.172, 3.192, -9.666], [-2.157, 9.134, -9.667], [-6.445, 7.66, -7.581], [2.16, 7.621, -7.559], [-8.611, 6.124, -7.571], [-4.314, 6.086, -7.566], [-0.011, 6.124, -7.523], [-2.17, 7.626, -7.519], [-2.16, 9.162, -5.399], [-4.319, 4.581, -5.399], [-6.478, 9.162, -5.399], [-4.319, 10.689, -5.399], [-2.16, 3.054, -5.399], [0.0, 4.581, -5.399], [-4.319, 6.108, -3.239], [-2.16, 7.635, -3.239], [-8.638, 6.108, -3.239], [-6.478, 7.635, -3.239], [0.0, 6.108, -3.239], [-2.16, 1.527, -3.239], [-2.16, 9.162, -1.08], [-4.319, 4.581, -1.08], [-6.478, 9.162, -1.08], [-4.319, 10.689, -1.08], [-2.16, 3.054, -1.08], [0.0, 4.581, -1.08], [-4.319, 6.108, 1.08], [-2.16, 7.635, 1.08], [-8.638, 6.108, 1.08], [-6.478, 7.635, 1.08], [0.0, 6.108, 1.08], [-2.16, 1.527, 1.08], [-2.16, 9.162, 3.239], [-4.319, 4.581, 3.239], [-6.478, 9.162, 3.239], [-4.319, 10.689, 3.239], [-2.16, 3.054, 3.239], [0.0, 4.581, 3.239], [-4.319, 6.108, 5.399], [-2.16, 7.635, 5.399], [-8.638, 6.108, 5.399], [-6.478, 7.635, 5.399], [0.0, 6.108, 5.399], [-2.16, 1.527, 5.399], [-2.2, 3.073, 7.528], [-4.273, 10.686, 7.526], [-6.455, 9.203, 7.541], [-0.025, 4.573, 7.546], [-4.348, 4.58, 7.559], [-2.154, 9.092, 7.637], [0.055, 0.133, 9.558], [2.092, 7.547, 9.594], [-6.37, 7.663, 9.674], [-0.091, 6.059, 9.732], [-4.276, 6.038, 9.764], [-2.19, 7.68, 9.919], [0.065, 4.303, 11.704], [-2.198, 2.929, 11.73], [-4.365, 11.086, 11.796], [-6.152, 9.13, 11.869], [-4.38, 4.42, 11.907], [-2.568, 9.137, 12.244], [-3.24, 5.845, 13.677], [-6.003, 6.185, 13.764], [-4.544, 8.092, 14.05], [-0.18, 0.314, 14.08], [-0.324, 5.325, 14.06], [-2.403, 2.134, 14.4], [2.156, 3.511, 14.713], [-2.193, 8.914, 15.284], [2.0, 5.857, 15.649], [-0.242, 2.814, 15.661], [-2.419, 4.372, 15.663], [-6.76, 7.353, 15.746], [-4.571, 5.871, 15.752], [-0.094, 7.437, 15.744], [-4.374, 10.387, 15.837], [-2.374, 6.686, 17.129], [-0.262, 5.13, 17.08], [-4.56, 8.129, 17.12], [1.927, 3.616, 17.181], [-4.567, 3.625, 17.133], [-0.23, 0.526, 17.164], [-2.368, 2.099, 17.198], [-6.679, 5.135, 17.27], [-2.386, 4.384, 18.509], [1.912, 5.89, 18.532], [-0.244, 7.428, 18.514], [-6.7, 7.435, 18.551], [-0.207, 2.854, 18.535], [-2.408, 8.948, 18.536], [-4.542, 5.912, 18.559], [-4.566, 10.471, 18.573], [-4.555, 8.192, 19.941], [-0.24, 5.139, 19.915], [-6.714, 5.135, 19.958], [-2.395, 2.088, 19.918], [-2.392, 6.668, 19.924], [1.924, 3.617, 19.992], [-4.555, 3.611, 19.885], [-0.248, 0.556, 19.9], [-2.398, 8.957, 21.322], [1.924, 5.913, 21.336], [-4.563, 5.909, 21.326], [-0.244, 2.843, 21.342], [-0.23, 7.428, 21.315], [-4.556, 10.492, 21.355], [-2.395, 4.372, 21.312], [-6.726, 7.425, 21.346], [-2.397, 6.669, 22.714], [1.924, 3.61, 22.742], [-4.555, 3.611, 22.69], [-0.243, 0.56, 22.746], [-0.229, 5.137, 22.744], [-4.563, 8.195, 22.751], [-2.399, 2.09, 22.766], [-6.723, 5.14, 22.778]]}}], "notes_on_the_results": {"notes": ["at electron barriers under 0.11 eV the Fermi level is inside r²SCAN's own conduction band, whose electrons may hold the barrier up", "the search could add or remove atoms at the chemical potentials given, as if from a reservoir, and the interface energy includes what that gained; had the two crystals been their only source, with pure elements left over, the same cells would give 1.44 J/m², or less if those elements reacted in turn"]}, "run_times": ["structure search with the learned potential PET-MAD (159 atoms): 1,378 s on 16 vCPUs (AMD EPYC).", "r²SCAN relaxation in our DFT code (159 atoms): 253 s on 16 vCPUs (AMD EPYC).", "r²SCAN single point in our DFT code (159 atoms): 399 s on 60 vCPUs (AMD EPYC)."]}